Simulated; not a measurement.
{"formula": "AgGeSbO5", "space_group": "C2/c", "property": "point defect", "of": {"defect": "Si on Sb's site"}, "method": {"name": "r²SCAN supercell at one k-point, searched from several starting structures in PBEsol, relaxed in VASP, given its energies by single points in our DFT code, corrected for its size, and set against HSE06's band edges", "program": "VASP 6.6.1 for the supercells' structures, with our DFT code for their energies, our DFT code for the band edges and the permittivity, and pydefect 0.10.1 for the correction", "known_error": "Twenty-four acceptors' levels were 0.26 eV from measured ones on average, and mostly too deep, and localised holes were up to 0.8 eV too deep; formation energies were 0.5 eV off for Schottky and Frenkel pairs, nearly all in halides, and a like calculation of neutral oxygen vacancies was 0.8 eV off. All those tests but the oxygen vacancies' had VASP's energies for the supercells, and not our DFT code's. The cells weren't relaxed again in our DFT code, which would usually change the energies only slightly. A capture's relaxation and emission peak are more sensitive to that."}, "notes": ["Charges from +1 to −1 were calculated, in a supercell of 80 atoms whose images lie 10.3 Å apart. There, at one mean-value k-point, away from Γ, VASP relaxed nine defect structures with PBEsol, and then, with r²SCAN, the best at each charge that the defect held. A relaxation stops, often at its first step in the second functional, once it is predicted to gain under 4 meV more in the first or 8 meV in the second, and that gain is counted. One that runs out of steps may have up to 50 meV left. The size correction (after Kumagai and Oba) uses a static permittivity of 9.2 to 12.0 by axis.", "O₂ is taken as no richer than at 1000 K and 1 bar, and all else is at 0 K.", "Only the nearest neighbours are listed, so longer bonds may be left out.", "The remaining notes are on the crystal's structure and ground state.", "r²SCAN puts Cu's and Ag's filled d levels too high, so such a compound's gap is typically 0.8 to 1.5 eV too narrow, and can close."], "caution": "Some of these results are doubtful; see the notes after them.", "values": {"host_band_gap_eV": 2.1, "stable_charges": [0, -1], "further_charges_may_be_stable": true, "transition_levels": [{"charges": "0/-1", "above_valence_band_eV": 1.2, "below_conduction_band_eV": 0.91, "kind": "hole localised at the defect"}], "formation_energy_with_fermi_level_at_valence_band_top_eV": {"0": 2.34, "-1": 3.54}, "formation_energy_with_fermi_level_in_mid_gap_eV": 2.34, "growth_for_these_energies": {"favours_the_defect": "most", "chemical_potentials_from_elements_at_0_K_eV": {"Si": -6.86, "Sb": -2.45}, "in_equilibrium_with": ["the phases into which the crystal would decompose, in its place", "elemental Ag", "O₂ gas at 1000 K and 1 bar", "solid AgSbO₃ from the Materials Project", "solid SiO₂ from the Materials Project"]}, "unpaired_electrons": {"0": 1, "-1": 0}, "capture_of_a_carrier": {"charge_before": 0, "captures": "electron", "zero_phonon_line_eV": 0.91, "relaxation_energy_eV": 0.76, "mean_phonon_energy_meV": 56, "huang_rhys_factor": 13.7, "classical_barrier_to_nonradiative_capture_eV": 0.01, "emission_peak_if_radiative_eV": null, "emission_width_at_300_K_eV": null}}, "structure": {"cell": {"a": 6.84, "b": 8.999, "c": 7.301, "beta": 115.1}, "sites": [["Ag", "4e", 0, 0.3361, 0.25], ["Ge", "4e", 0, 0.6876, 0.25], ["Sb", "4a", 0, 0, 0], ["O", "4e", 0, 0.0754, 0.25], ["O", "8f", 0.1061, 0.2003, 0.6164], ["O", "8f", 0.1964, 0.4319, 0.9195]], "relaxed_in": "r²SCAN", "starting_structure": "a calculated one from the Alexandria database"}, "ground_state": {"method": "r²SCAN", "program": "our DFT code", "energy_above_hull_meV_per_atom": 17, "magnetic_order": "none"}, "notes_on_the_results": {"notes": ["Aligned by the mean electrostatic potential, HSE06's valence-band top lies 0.96 eV below r²SCAN's, and its conduction-band bottom 0.36 eV above r²SCAN's, whose gap is 0.79 eV with the supercell's settings. These values leave out spin–orbit coupling, which narrows the ground state's gap by 0.05 eV. Unless it is said below, a deep level stays put while those edges move, so its depth changes by that edge's shift.", "The formation energies and levels are from single points in our DFT code with r²SCAN, at the same k-point, on the structures that VASP relaxed: the perfect cell's and the defect's at charges of +1, 0 and −1, and also as the trapped hole distorts it. The elements' energies are our DFT code's too, as the chemical potentials are. The structures, the spins, the orbitals that decide which states count and the relaxation that follows a capture are VASP's. So are r²SCAN's own gap and band edges above, and the energy by which the perfect crystal traps a carrier, which therefore compares only roughly with the energies here.", "At the level (0/−1) the hole is localised on a single Ag (one with 5 O neighbours). Its energy is taken from the orbital that it empties, in the distorted cell with that orbital filled, since r²SCAN would spread it out, and moves with the valence-band top from r²SCAN to HSE06. It isn't known whether the defect can turn positive, since no starting structure put a second hole into the first one's distortion.", "At a charge of −1, it has 6 O at 1.78 to 1.83 Å, where Sb had 6 O at 1.95 to 2.00 Å. At a charge of 0 the defect has the localised hole. 69% of its orbital is on one Ag, with 17% in all on two O nearby. The Ag's 5 bonds to O, of 2.37 to 2.52 Å, change by between −0.27 and +0.11 Å. The Ag moves 0.21 Å relative to those neighbours.", "These energies put the crystal 17 meV per atom above its competing phases of other formulas, which is within the functional's error, so it is taken as level with them, which narrows the chemical potentials' range or fixes them.", "At a charge of 0 the defect can capture an electron from the conduction-band bottom, which frees 0.91 eV. The atoms then move, by 3.1 amu^½ Å in mass-weighted distance, and give 0.76 eV to phonons, so the emission peaks at 0.14 eV. Of that relaxation, 0.27 eV is the correction for the cell's size, mostly for the ions' polarisation beyond it. The motion and its forces are only those within the cell. By the forces that set off that motion, the phonons' mean energy is 56 meV, and so the Huang–Rhys factor is 14. That makes the band 0.49 eV wide at half its height in the cold, and 0.55 eV at 300 K. The two states' parabolas cross 0.01 eV up, which is the classical barrier to capture without light. Any error in HSE06's gap passes into these energies. Stiff modes rule the phonons' mean energy, so the Huang–Rhys factor is a lower bound. By these energies so much of what the capture frees goes to phonons that it would hardly give light, so its peak and width are only for information. In our tests in GaN, this method's emission peaks were 0.15 to 0.9 eV too low.", "By this method a hole also traps itself in the perfect crystal, by 0.65 eV, so no more than the rest of its depth binds it to the defect.", "With the Fermi level at the valence-band top, the formation energy is 3.69 eV at a charge of +1. By these runs that charge is never stable, and in a larger cell the defect may not keep it."]}, "run_times": {"this_property": ["Our DFT code, r²SCAN single point (16 atoms, 48 k-points): 9 s on 4 vCPUs (Intel Xeon).", "Our DFT code, HSE06 single point with band energies (16 atoms, 84 k-points, bands at 2 k-points): 87 s on 16 vCPUs (AMD EPYC).", "Our DFT code, r²SCAN single point with band energies (16 atoms, 100 k-points, bands at 4 k-points): 13 s on 4 vCPUs (Intel Xeon).", "Our DFT code, r²SCAN DFPT Γ-point phonons, permittivity and Born charges with their ground state (16 atoms, 120 k-points, further k-points of its own for the field's response): 1.9 min on 16 vCPUs (AMD EPYC).", "pydefect, finite-size charge corrections, 17 runs: 2 to 3 s each on 4 vCPUs (AMD EPYC), summing to 39 s.", "Our DFT code, r²SCAN single point, 5 runs (80 atoms, 1 k-point): from 19 s to 2.2 min (spin-polarised) on 4 vCPUs (Intel Xeon), summing to 5.8 min.", "Our DFT code, r²SCAN single point with band energies (16 atoms, 100 k-points, bands at 15 k-points): 34 s on 4 vCPUs (Intel Xeon).", "Its runs, timed or not, include those on the perfect crystal, and any on an element, but not those behind its hull of competing phases."]}}